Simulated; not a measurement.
{"formula": "C15H16IN3O5", "space_group": "P-1", "property": "electric field gradients and quadrupole couplings", "method": {"name": "r²SCAN+rVV10", "program": "dft", "known_error": "In our tests on 74 crystals, 83 quadrupole couplings of various elements lay typically 10% from the measured ones, and within 25% four times in five, though small ones can be far off."}, "notes": ["The gradients are for atoms at rest. Vzz is the tensor's principal value of largest size. A coupling is the size of eQVzz/h, for the isotope's tabulated quadrupole moment Q (Stone, IAEA, INDC(NDS)-0833, 2021). A site's number counts its element's sites in the structure's order.", "Spin–orbit coupling is left out, which can move the gradients at and beside I. In our tests it moved some heavy elements' by next to nothing, and Bi's in Bi₂Se₃ by over half.", "Our tests had no ²H, and no ¹⁴N in a molecule. Where water or a CH₃, NH₃ or NH₄ group turns, a measured coupling is an average, and can be far smaller.", "The remaining notes are on the crystal's structure and ground state.", "In a crystal of molecules, the gap in r²SCAN+rVV10 was typically 35 to 45% narrower than by G₀W₀ in our tests.", "With spin–orbit coupling a gap in r²SCAN+rVV10 is usually too narrow, so it needn't be nearer the real one than the gap without."], "caution": "Some of these results are doubtful; see the notes after them.", "structure": {"cell": {"a": 7.926, "b": 9.546, "c": 11.003, "alpha": 105.95, "beta": 92.32, "gamma": 98.43}, "sites": [["C", "2i", 0.0092, 0.2718, 0.2797], ["C", "2i", 0.0119, 0.5794, 0.736], ["C", "2i", 0.024, 0.6086, 0.1546], ["C", "2i", 0.0599, 0.4755, 0.1695], ["C", "2i", 0.0852, 0.3139, 0.7674], ["C", "2i", 0.1176, 0.4987, 0.6557], ["C", "2i", 0.1552, 0.367, 0.6717], ["C", "2i", 0.1675, 0.0583, 0.2626], ["C", "2i", 0.1734, 0.2107, 0.2428], ["C", "2i", 0.2468, 0.9398, 0.7598], ["C", "2i", 0.2714, 0.9377, 0.6268], ["C", "2i", 0.2991, 0.7859, 0.4225], ["C", "2i", 0.3259, 0.0352, 0.8734], ["C", "2i", 0.3923, 0.6228, 0.9561], ["C", "2i", 0.4654, 0.162, 0.8949], ["H", "2i", 0.0072, 0.7268, 0.6223], ["H", "2i", 0.0822, 0.6526, 0.0827], ["H", "2i", 0.0856, 0.9792, 0.1831], ["H", "2i", 0.113, 0.2101, 0.7784], ["H", "2i", 0.143, 0.4145, 0.1069], ["H", "2i", 0.1727, 0.5411, 0.5816], ["H", "2i", 0.1821, 0.0632, 0.4438], ["H", "2i", 0.2018, 0.2067, 0.1461], ["H", "2i", 0.2031, 0.8281, 0.3758], ["H", "2i", 0.2393, 0.3061, 0.6103], ["H", "2i", 0.2937, 0.0253, 0.2573], ["H", "2i", 0.2742, 0.6625, 0.9391], ["H", "2i", 0.2919, 0.668, 0.3799], ["H", "2i", 0.3799, 0.571, 0.0327], ["H", "2i", 0.4265, 0.8448, 0.4202], ["H", "2i", 0.4231, 0.5472, 0.8696], ["O", "2i", 0.0937, 0.0497, 0.376], ["O", "2i", 0.2622, 0.8012, 0.5534], ["O", "2i", 0.3009, 0.049, 0.5929], ["O", "2i", 0.436, 0.8202, 0.1827], ["O", "2i", 0.4677, 0.2548, 0.0112], ["N", "2i", 0.1332, 0.8419, 0.7961], ["N", "2i", 0.1403, 0.8747, 0.9234], ["N", "2i", 0.2574, 0.9899, 0.9701], ["I", "2i", 0.3904, 0.361, 0.3583]], "relaxed_in": "r²SCAN+rVV10", "starting_structure": "a measured one from the Crystallography Open Database"}, "values": {"sites": {"C1": {"Vzz_1e21_V_per_m2": 4.12, "asymmetry": 0.45}, "C2": {"Vzz_1e21_V_per_m2": 2.1, "asymmetry": 0.9}, "C3": {"Vzz_1e21_V_per_m2": 3.11, "asymmetry": 0.07}, "C4": {"Vzz_1e21_V_per_m2": 2.78, "asymmetry": 0.17}, "C5": {"Vzz_1e21_V_per_m2": 3.15, "asymmetry": 0.12}, "C6": {"Vzz_1e21_V_per_m2": 3.0, "asymmetry": 0.18}, "C7": {"Vzz_1e21_V_per_m2": 3.28, "asymmetry": 0.02}, "C8": {"Vzz_1e21_V_per_m2": 3.41, "asymmetry": 0.54}, "C9": {"Vzz_1e21_V_per_m2": 3.89, "asymmetry": 0.42}, "C10": {"Vzz_1e21_V_per_m2": -1.99, "asymmetry": 0.42}, "C11": {"Vzz_1e21_V_per_m2": 2.82, "asymmetry": 0.83}, "C12": {"Vzz_1e21_V_per_m2": 5.77, "asymmetry": 0.02}, "C13": {"Vzz_1e21_V_per_m2": -1.03, "asymmetry": 0.57}, "C14": {"Vzz_1e21_V_per_m2": 5.14, "asymmetry": 0.04}, "C15": {"Vzz_1e21_V_per_m2": -2.93, "asymmetry": 0.97}, "H1": {"Vzz_1e21_V_per_m2": 2.61, "asymmetry": 0.07, "isotope": "2H", "quadrupole_coupling_size_MHz": 0.181, "highest_NQR_line_MHz": 0.138}, "H2": {"Vzz_1e21_V_per_m2": 2.89, "asymmetry": 0.06, "isotope": "2H", "quadrupole_coupling_size_MHz": 0.199, "highest_NQR_line_MHz": 0.153}, "H3": {"Vzz_1e21_V_per_m2": 2.63, "asymmetry": 0.06, "isotope": "2H", "quadrupole_coupling_size_MHz": 0.182, "highest_NQR_line_MHz": 0.139}, "H4": {"Vzz_1e21_V_per_m2": 2.92, "asymmetry": 0.05, "isotope": "2H", "quadrupole_coupling_size_MHz": 0.202, "highest_NQR_line_MHz": 0.154}, "H5": {"Vzz_1e21_V_per_m2": 2.87, "asymmetry": 0.07, "isotope": "2H", "quadrupole_coupling_size_MHz": 0.198, "highest_NQR_line_MHz": 0.152}, "H6": {"Vzz_1e21_V_per_m2": 2.83, "asymmetry": 0.07, "isotope": "2H", "quadrupole_coupling_size_MHz": 0.195, "highest_NQR_line_MHz": 0.15}, "H7": {"Vzz_1e21_V_per_m2": 3.83, "asymmetry": 0.14, "isotope": "2H", "quadrupole_coupling_size_MHz": 0.265, "highest_NQR_line_MHz": 0.208}, "H8": {"Vzz_1e21_V_per_m2": 2.7, "asymmetry": 0.01, "isotope": "2H", "quadrupole_coupling_size_MHz": 0.187, "highest_NQR_line_MHz": 0.141}, "H9": {"Vzz_1e21_V_per_m2": 2.74, "asymmetry": 0.09, "isotope": "2H", "quadrupole_coupling_size_MHz": 0.189, "highest_NQR_line_MHz": 0.146}, "H10": {"Vzz_1e21_V_per_m2": 2.87, "asymmetry": 0.04, "isotope": "2H", "quadrupole_coupling_size_MHz": 0.198, "highest_NQR_line_MHz": 0.151}, "H11": {"Vzz_1e21_V_per_m2": 2.65, "asymmetry": 0.07, "isotope": "2H", "quadrupole_coupling_size_MHz": 0.183, "highest_NQR_line_MHz": 0.14}, "H12": {"Vzz_1e21_V_per_m2": 2.72, "asymmetry": 0.09, "isotope": "2H", "quadrupole_coupling_size_MHz": 0.188, "highest_NQR_line_MHz": 0.145}, "H13": {"Vzz_1e21_V_per_m2": 2.78, "asymmetry": 0.1, "isotope": "2H", "quadrupole_coupling_size_MHz": 0.192, "highest_NQR_line_MHz": 0.149}, "H14": {"Vzz_1e21_V_per_m2": 2.77, "asymmetry": 0.09, "isotope": "2H", "quadrupole_coupling_size_MHz": 0.192, "highest_NQR_line_MHz": 0.148}, "H15": {"Vzz_1e21_V_per_m2": 2.7, "asymmetry": 0.09, "isotope": "2H", "quadrupole_coupling_size_MHz": 0.187, "highest_NQR_line_MHz": 0.144}, "H16": {"Vzz_1e21_V_per_m2": 2.78, "asymmetry": 0.08, "isotope": "2H", "quadrupole_coupling_size_MHz": 0.192, "highest_NQR_line_MHz": 0.148}, "O1": {"Vzz_1e21_V_per_m2": -16.5, "asymmetry": 0.99, "isotope": "17O", "quadrupole_coupling_size_MHz": 10.2, "highest_NQR_line_MHz": 2.71}, "O2": {"Vzz_1e21_V_per_m2": 14.9, "asymmetry": 0.29, "isotope": "17O", "quadrupole_coupling_size_MHz": 9.22, "highest_NQR_line_MHz": 2.72}, "O3": {"Vzz_1e21_V_per_m2": -14.4, "asymmetry": 0.13, "isotope": "17O", "quadrupole_coupling_size_MHz": 8.92, "highest_NQR_line_MHz": 2.66}, "O4": {"Vzz_1e21_V_per_m2": -14.8, "asymmetry": 0.02, "isotope": "17O", "quadrupole_coupling_size_MHz": 9.18, "highest_NQR_line_MHz": 2.75}, "O5": {"Vzz_1e21_V_per_m2": 15.5, "asymmetry": 0.39, "isotope": "17O", "quadrupole_coupling_size_MHz": 9.57, "highest_NQR_line_MHz": 2.79}, "N1": {"Vzz_1e21_V_per_m2": -5.04, "asymmetry": 0.58, "isotope": "14N", "quadrupole_coupling_size_MHz": 2.49, "highest_NQR_line_MHz": 2.23}, "N2": {"Vzz_1e21_V_per_m2": -8.81, "asymmetry": 0.76, "isotope": "14N", "quadrupole_coupling_size_MHz": 4.35, "highest_NQR_line_MHz": 4.09}, "N3": {"Vzz_1e21_V_per_m2": -9.82, "asymmetry": 0.11, "isotope": "14N", "quadrupole_coupling_size_MHz": 4.86, "highest_NQR_line_MHz": 3.78}, "I": {"Vzz_1e21_V_per_m2": 103, "asymmetry": 0.03, "Vzz_axis": "towards a neighbouring C", "isotope": "127I", "quadrupole_coupling_size_MHz": 1713, "highest_NQR_line_MHz": 514}}}, "ground_state": {"method": "r²SCAN+rVV10", "program": "dft", "energy_above_hull_meV_per_atom": 296, "magnetic_order": "none"}, "notes_on_the_results": {"notes": ["By Löwdin's projections, I's p orbital along the axis of Vzz holds 1.15 electrons, and the two across it 1.95 each on average. These counts move charge from anions to cations, so they compare only between sites with like neighbours, and to about 0.03 electron. In our tests such counts followed large changes of a gradient, but not always those of about 10%.", "Where the asymmetry is near 1, Vzz's sign and axis say little.", "The remaining notes are on the crystal's structure and ground state.", "The ground state's band edges weren't searched for again with spin–orbit coupling, so its gap with that may be too wide."]}, "run_times": {"this_property": ["r²SCAN+rVV10 single point with electric field gradients (80 atoms, 60 k-points): 58 s on 16 vCPUs (Intel Xeon).", "r²SCAN+rVV10 single point (80 atoms, 60 k-points): 62 s on 16 vCPUs (Intel Xeon).", "Together these used 32 vCPU-minutes."]}}